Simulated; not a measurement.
{"formula": "Ni6Zn5Ga", "space_group": "P2/m", "property": "relaxed structure and formation energy", "method": {"name": "r²SCAN", "program": "dft", "known_error": "On alloys and other crystals with few anions or none in our tests, it missed measured formation enthalpies by 0.05 eV per atom and volumes by 1.5% on average. Its competing phases and elements may have used any of our builds. Put on one zero, their energies agreed within 0.13 meV per atom in nine of ten, but about one magnetic run in fifty ended in another state."}, "notes": ["A learned potential took the relaxation's first steps, and DFT finished it. No distortion of lower symmetry was looked for, except any that an order of spins or orbitals brings, so the crystal may be unstable against one.", "The hull is built from a list of measured and predicted phases of these elements, in the same method. Most of those were relaxed by a learned potential and then loosely by DFT, which in a few left the potential's cell as it was.", "In our tests the cohesive energies of 22 transition metals missed by 0.4 eV per atom on average, and a compound carries its elements' errors in proportion.", "The states at the Fermi level are averaged over about 0.1 eV.", "A label such as Ni1 counts that element's sites, in the structure's order.", "The formation energy is relative to ferromagnetic fcc Ni, hcp Zn and α-Ga.", "Our list of phases has no other structure of this formula, so none was compared."], "structure": {"cell": {"a": 4.201, "b": 5.357, "c": 6.262, "beta": 98.4}, "sites": [["Ni", "2i", 0, 0.2527, 0], ["Ni", "4o", 0.3379, 0.2505, 0.6695], ["Zn", "1d", 0.5, 0, 0], ["Zn", "2m", 0.1636, 0, 0.3342], ["Zn", "2n", 0.1647, 0.5, 0.3381], ["Ga", "1e", 0.5, 0.5, 0]], "relaxed_in": "r²SCAN", "before_relaxation": {"source": "a calculated one from the Alexandria database", "space_group": "P2/m", "cell": {"a": 4.285, "b": 5.409, "c": 6.347, "beta": 97.8}, "sites": [["Ni", "2i", 0, 0.253, 0], ["Ni", "4o", 0.3385, 0.2507, 0.6694], ["Zn", "1d", 0.5, 0, 0], ["Zn", "2m", 0.163, 0, 0.3342], ["Zn", "2n", 0.1638, 0.5, 0.3381], ["Ga", "1e", 0.5, 0.5, 0]]}}, "values": {"formation_energy_eV_per_atom": -0.286, "energy_above_hull_meV_per_atom": 0, "cohesive_energy_eV_per_atom": 3.46, "band_gap_eV": 0.0, "states_at_fermi_level_per_eV_per_atom": 0.29, "unenhanced_sommerfeld_coefficient_mJ_per_K2_per_mol_of_atoms": 0.68, "density_g_per_cm3": 8.92, "volume_Å3_per_atom": 11.62, "magnetic_order": "none", "dimensions_of_bonding": 3, "is_polar": false, "nearest_neighbours_Å": {"Ni–Ga": 2.47, "Ni–Zn": 2.48}, "neighbours": {"Ni1": "2 Ga at 2.48 Å, 6 Zn (4 at 2.50 and 2 at 2.51 Å) and 4 Ni (1 at 2.65, 2 at 2.68 and 1 at 2.71 Å) [cuboctahedron]", "Ni2": "1 Ga at 2.47 Å, 7 Zn at 2.48 to 2.51 Å and 4 Ni (1 at 2.67 and 3 at 2.68 Å) [cuboctahedron]", "Zn1": "8 Ni (4 at 2.48 and 4 at 2.50 Å), 2 Ga at 2.68 Å and 2 Zn at 2.69 Å [cuboctahedron]", "Zn2": "8 Ni (2 at 2.49, 4 at 2.50 and 2 at 2.51 Å) and 4 Zn (1 at 2.65, 2 at 2.68 and 1 at 2.69 Å) [cuboctahedron]", "Zn3": "8 Ni (6 at 2.49 and 2 at 2.51 Å), 3 Zn (1 at 2.62 and 2 at 2.68 Å) and 1 Ga at 2.71 Å [cuboctahedron]", "Ga": "8 Ni (4 at 2.47 and 4 at 2.48 Å) and 4 Zn (2 at 2.68 and 2 at 2.71 Å) [cuboctahedron]"}, "lowest_mixture_of_other_formulas": [{"formula": "Ni4Zn3Ga", "space_group": "Cmcm", "share_of_atoms": 0.667, "formation_energy_eV_per_atom": -0.298, "structure_is_from": "our own calculations"}, {"formula": "NiZn", "space_group": "P4/mmm", "share_of_atoms": 0.333, "formation_energy_eV_per_atom": -0.254, "structure_is_from": "the Materials Project"}], "energy_above_that_mixture_meV_per_atom": -3}, "notes_on_the_results": {"notes": ["The relaxed crystal is itself among the listed phases, one from Alexandria.", "No lower state came from starting with parallel spins."]}, "run_times": {"relaxation_and_ground_state": ["The learned potential PET-OMat, first guess at the structure, which DFT may not use (12 atoms): 10 s on 4 vCPUs (AMD EPYC).", "r²SCAN single point, 2 runs (12 atoms): 19 s (250 k-points, light settings) and 21 s (72 k-points, spin-polarised) on 4 vCPUs (AMD EPYC).", "r²SCAN single point, 3 runs (12 atoms): from 10 s (250 k-points, spin-polarised, light settings) to 14 s (648 k-points) on 16 vCPUs (AMD EPYC), summing to 35 s.", "r²SCAN relaxation, 2 runs (12 atoms, 6 steps): 17 s (270 k-points) and 27 s (648 k-points) on 16 vCPUs (AMD EPYC).", "r²SCAN single point with band energies (12 atoms, 320 k-points, bands at 449 k-points): 25 s on 16 vCPUs (AMD EPYC).", "Together these used 31 vCPU-minutes."]}}